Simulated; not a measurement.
{"defect": "interstitial O", "place": "1.9 Å from the electrode's outer plane at interface 1", "stack": "amorphous Al₂O₃ between TaN(001) electrodes", "series": ["Interstitial O, in a stack of amorphous Al₂O₃ between TaN(001) electrodes, by its depth", "Interstitial O at the interface, for amorphous Al₂O₃ between electrodes, by the electrode", "Interstitials at interface 1, in a stack of amorphous Al₂O₃ between TaN(001) electrodes, by the element"], "model": "The clean cell has 315 atoms and an area of 126 Å², with sides of 11.2 and 11.2 Å. It repeats the electrode and the oxide with no vacuum, so it's a shorted capacitor with two interfaces, whose outer planes of metal are 17.7 Å apart. The electrode is 5 atomic planes of stoichiometric rock-salt TaN(001). It has r²SCAN's lattice. The oxide has its exact formula, with no further oxygen for the electrode. So thin a glass lies partly in layers along the electrodes. The learned potential PET-MAD melted the oxide and cooled it over 19 ps to its bulk's density, with springs that kept the electrode whole and the layers from mixing. r²SCAN took one of 2 such stacks, in which less space charge was frozen than in the lowest, tried 14 local disturbances on it (none of the last round lowered it by over 0.06 eV), and relaxed its atoms and period. It is one model, and a real interface has many structures. A barrier comes from a straight line through the oxide's inner potentials, extended towards the metal, though in a glass they can bend. ", "method": "Plane-wave PAW DFT, with waves that fade out about a cutoff of 510 eV and end at 561, a shifted 2×2×1 k-mesh and 0.2 eV of Gaussian smearing, extrapolated to none. The meta-GGA r²SCAN relaxed all the atoms. The screened hybrid HSE06, the meta-GGA LAK and the GGA PBEsol are single points on its structures. Each functional's last run had a search for lower electronic states, and a free spin unless a note says otherwise. A hybrid gives the oxide the widest gap of these, and is the least suited to the metal. The learned potential PET-MAD tried it in 14 voids of this region, and relaxed 42 more starts around the best. r²SCAN relaxed 6 of the resulting forms. Before r²SCAN's lowest form was chosen, another learned potential relaxed 64 distortions of the best so far, and r²SCAN relaxed 3 of the new forms that it gave. The lattice is the clean stack's. Every formation energy includes r²SCAN's step to a 4×4×1 mesh, which is +0.01 eV. The oxide's band edges are its bulk's in the same functional, lined up by the potential at its inner atoms. A glass's lie in the tails of its bands. The cell is neutral, so any charge on the defect comes from the electrodes, whose Fermi level sets it. Every value is for this cell's 8.0 × 10¹³ defects per cm², with no correction to a lone defect. Inside the oxide that density favours smaller charges, lowers a positive defect's levels and raises a negative one's. No value has vibrations or temperature.", "known_errors": "Against 10 measured barriers for electrons, in stacks with stoichiometric interfaces, HSE06 was 1.34 eV off on average (42% of their size), mostly too low. That failed our check, as it did no better between like cases than predicting no change. Against 8 measured barriers for electrons, in stacks with oxidised interfaces, HSE06 was 0.80 eV off on average (25% of their size), mostly too low. That failed our check, as it did no better between like cases than predicting no change. A defect's shift of the barrier had the measured sign in 9 of 9 cases in HSE06, as a median over sites, though 7 of those medians were under 0.1 eV. No formation energy or size of a shift was checked. Where this model's barriers differ from a real gate's, a defect inside the oxide can take another charge there, and its energy differs by about its charge times that. In r²SCAN, doubling the cell's area (at one k-point) lowered the formation energies of charged defects inside the oxide by 0.07 to 0.21 eV in HfO₂ (four cases, averaging 3.5% of their mean size) and by 0.4 to 0.5 eV in SiO₂ (three, 23%). It moved two in amorphous Al₂O₃ by −0.1 and +0.7 eV, the second of which had rebuilt the small cell's glass, and two at an interface by up to 0.06 eV. A harder search, from other random starts, agreed within 0.02 eV in 22 of 23 sampled cases, and lowered one O vacancy in a glass by 1.4 eV (23%). Both used only PET-MAD. Further starts from another learned potential lowered 5 of 50 cases by over 0.1 eV, by a median of 0.4 eV (19%) and up to 4.8, and the method says whether this case had those. No search annealed, so a lower form can still be missed, above all in a glass.", "notes": ["The barrier's shift is this form's, and not the defect's in general. In r²SCAN another form, in which no atom has left its site, is 0.39 eV higher, and at this cell's density shifts it by −0.49 eV instead of +0.57.", "The clean oxide has filled states of its own in its gap, 1.7 eV under the Fermi level in r²SCAN."], "conventions": "A formation energy exchanges atoms with O₂ molecules. Edges and peaks count from the Fermi level, and the near atoms' places from the defect, with z rising through the oxide from interface 1 to 2. The barrier runs from the Fermi level to the oxide's conduction edge. The bands' shift fades towards a far electrode because the two are shorted. The barrier's shift follows that of the bands back to the nearer interface, and a positive one raises the electrode's effective work function. A peak is one in the density of Kohn–Sham states on the oxide's atoms near the defect, between −5 and +2.8 eV, and isn't a charge transition level. An orbital of both spins that lay wholly on those atoms would count as two states.", "formation_energy_eV": {"HSE06": -5.05, "LAK": -5.4, "r²SCAN": -5.34, "PBEsol": -5.11}, "shift_of_that_barrier_eV": {"HSE06": 0.6, "LAK": 0.59, "r²SCAN": 0.57, "PBEsol": 0.52}, "agreement_of_the_functionals": {"formation_energy": "the same sign in all, with a spread of 0.35 eV, or 7% of its mean size", "shift_of_the_barrier": "the same sign in all, with a spread of 0.08 eV, or 14% of its mean size"}, "relaxed_structure": {"r²SCAN": {"bonds_angstrom": {"O316": {"Al216": 1.82, "Al285": 1.87, "Ta118": 2.08}}, "broken_bonds_angstrom": {"O160–Al201": 2.5, "Al226–O282": 2.93}, "largest_move_of_a_host_atom_angstrom": {"within 5 Å": 0.93}, "near_atoms_angstrom": {"O316": [0.0, 0.0, 0.0], "Al216": [1.55, 0.81, 0.51], "Al285": [-1.14, 0.9, 1.18], "Ta118": [0.38, 0.05, -2.04], "O139": [0.36, 1.7, 1.66], "N107": [2.39, 0.42, -1.1], "N114": [-1.8, -0.49, -2.1], "N108": [-0.14, 2.14, -1.83], "O148": [-1.39, -2.53, 0.07], "O304": [-2.38, 1.67, 0.05], "O214": [-2.21, -0.41, 1.9], "N113": [0.74, -2.19, -2.04], "O160": [2.39, 0.08, 1.96], "O276": [0.73, -2.34, 2.13], "O241": [2.23, 2.52, 0.28], "Al151": [1.18, 1.04, 3.03], "Al193": [-2.76, -1.8, 0.97]}}}, "other_minima_without_the_electronic_search": {"r²SCAN": [{"eV_higher": 0.24, "bonded_to": "two Al and one Ta"}, {"eV_higher": 0.39, "bonded_to": "two Al and one Ta"}, {"eV_higher": 0.46, "bonded_to": "two Al and one Ta"}, {"eV_higher": 1.01, "bonded_to": "two Ta and one Al"}, {"eV_higher": 1.49, "bonded_to": "two Al and one Ta"}]}, "electrons": {"HSE06": {"oxide_edges_nearest_the_defect_in_the_clean_stack_eV": {"valence": -4.77}, "those_edges_as_the_layer_of_defects_shifts_them_eV": {"valence": -4.37, "conduction": 1.07}, "peaks_that_it_adds_in_that_gap": "none found", "bader_electrons_gained_by_the_electrode": -1.21, "bader_charges": {"O316": -1.57, "Al216": 2.55, "Al285": 2.58, "Ta118": 2.04}, "their_changes_from_the_clean_stack": {"Al216": 0.02, "Al285": 0.01, "Ta118": 0.23}, "spin_on_the_near_atoms_muB": 0.0, "shift_of_the_oxide's_bands_eV_by_distance_from_that_interface": {"4 Å": 0.42, "7 Å": 0.4, "10 Å": 0.26, "12 Å": 0.18, "14 Å": 0.13}}, "LAK": {"oxide_edges_nearest_the_defect_in_the_clean_stack_eV": {"valence": -4.11}, "those_edges_as_the_layer_of_defects_shifts_them_eV": {"valence": -3.71, "conduction": 0.77}, "peaks_that_it_adds_in_that_gap": "none found", "bader_electrons_gained_by_the_electrode": -1.24, "bader_charges": {"O316": -1.58, "Al216": 2.57, "Al285": 2.6, "Ta118": 2.1}, "their_changes_from_the_clean_stack": {"Al216": 0.02, "Al285": 0.01, "Ta118": 0.25}, "spin_on_the_near_atoms_muB": 0.0, "shift_of_the_oxide's_bands_eV_by_distance_from_that_interface": {"4 Å": 0.41, "7 Å": 0.4, "10 Å": 0.25, "12 Å": 0.17, "14 Å": 0.12}}, "r²SCAN": {"oxide_edges_nearest_the_defect_in_the_clean_stack_eV": {"valence": -3.94}, "those_edges_as_the_layer_of_defects_shifts_them_eV": {"valence": -3.55, "conduction": 0.82}, "peaks_that_it_adds_in_that_gap": "none found", "bader_electrons_gained_by_the_electrode": -1.2, "bader_charges": {"O316": -1.56, "Al216": 2.56, "Al285": 2.59, "Ta118": 2.01}, "their_changes_from_the_clean_stack": {"Al216": 0.02, "Al285": 0.01, "Ta118": 0.23}, "spin_on_the_near_atoms_muB": 0.0, "shift_of_the_oxide's_bands_eV_by_distance_from_that_interface": {"4 Å": 0.39, "7 Å": 0.39, "10 Å": 0.24, "12 Å": 0.17, "14 Å": 0.12}}, "PBEsol": {"oxide_edges_nearest_the_defect_in_the_clean_stack_eV": {"valence": -3.54, "conduction": 0.08}, "those_edges_as_the_layer_of_defects_shifts_them_eV": {"valence": -3.19, "conduction": 0.42}, "peaks_that_it_adds_in_that_gap": "none found", "bader_electrons_gained_by_the_electrode": -1.14, "bader_charges": {"O316": -1.51, "Al216": 2.5, "Al285": 2.53, "Ta118": 1.9}, "their_changes_from_the_clean_stack": {"Al216": 0.02, "Al285": 0.01, "Ta118": 0.21}, "spin_on_the_near_atoms_muB": 0.0, "shift_of_the_oxide's_bands_eV_by_distance_from_that_interface": {"4 Å": 0.36, "7 Å": 0.35, "10 Å": 0.22, "12 Å": 0.15, "14 Å": 0.11}}}, "run_times": ["survey of an interstitial's places with the learned potential PET-MAD (316 atoms): 171 s on 16 vCPUs (Intel Xeon).", "search of the defect's forms with the learned potential PET-MAD (316 atoms): 537 s on 16 vCPUs (Intel Xeon).", "relaxation with r²SCAN, 10 runs (315 to 316 atoms): 122 to 2,348 s each on 16 vCPUs (AMD EPYC, AMD EPYC 9755, Intel Xeon).", "single point with r²SCAN, 3 runs (315 to 316 atoms): 349 to 1,256 s each on 32 vCPUs (AMD EPYC).", "relaxations with a learned potential, and not DFT (316 atoms): 14 s on one shared H100.", "single point with r²SCAN (316 atoms): 20 s on one H100.", "relaxation with r²SCAN (315 atoms): 28 s on one H100.", "single point with HSE06 (315 atoms): 207 s on one H200.", "single point with HSE06 (316 atoms): 234 s on one H100.", "single point with LAK (315 atoms): 772 s on 32 vCPUs (AMD EPYC).", "single point with LAK (316 atoms): 70 s on one H100.", "single point with PBEsol (315 atoms): 414 s on 32 vCPUs (AMD EPYC).", "single point with PBEsol (316 atoms): 35 s on one H100."]}